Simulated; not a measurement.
{"formula": "Er2Mg", "space_group": "I4/mmm", "property": "relaxed structure and formation energy", "method": {"name": "r²SCAN", "program": "our DFT code", "known_error": "On compounds of trivalent lanthanides with 4f in the core in our tests, it missed measured volumes by 1.5% and five formation enthalpies by 0.1 eV per atom on average. Its competing phases and elements may have used one too. Put on one zero, their energies agreed within 0.13 meV per atom in nine of ten, but about one magnetic run in fifty ended in another state."}, "notes": ["A learned potential took the relaxation's first steps, and DFT finished it. No distortion of lower symmetry was looked for, except any that an order of spins or orbitals brings, so the crystal may be unstable against one.", "The hull is built from a list of measured and predicted phases of these elements, in the same method. Most of those were relaxed by a learned potential and then loosely by DFT, which in a few left the potential's cell as it was.", "The states at the Fermi level are averaged over about 0.1 eV.", "Er is calculated as trivalent, with its 4f electrons held in the core, so their moment and levels are left out. Its PAW file is pslibrary's, regenerated with an added f projector that was set by agreement with VASP.", "r²SCAN can give a metal moments that are too large, or that the real one lacks, and can choose the wrong order."], "caution": "Some of these results are doubtful; see the notes after them.", "structure": {"cell": {"a": 3.582, "c": 13.266}, "sites": [["Er", "4e", 0, 0, 0.3389], ["Mg", "2a", 0, 0, 0]], "relaxed_in": "r²SCAN", "before_relaxation": {"source": "a calculated one from the Materials Project", "space_group": "I4/mmm", "cell": {"a": 3.577, "c": 13.249}, "sites": [["Er", "4e", 0, 0, 0.3394], ["Mg", "2a", 0, 0, 0]]}}, "values": {"formation_energy_eV_per_atom": -0.041, "energy_above_hull_meV_per_atom": 12, "band_gap_eV": 0.0, "states_at_fermi_level_per_eV_per_atom": 0.71, "unenhanced_sommerfeld_coefficient_mJ_per_K2_per_mol_of_atoms": 1.67, "density_g_per_cm3": 7.0, "volume_Å3_per_atom": 28.37, "magnetic_order_without_4f_moments": "ferromagnetic", "kind_of_order_is_decided_in_this_method": true, "net_moment_without_4f_moments_μB_per_formula_unit": 1.06, "dimensions_of_bonding": 3, "is_polar": false, "nearest_neighbours_Å": {"Er–Mg": 3.31}, "neighbours": {"Er": "4 Mg at 3.31 Å and 8 Er (4 at 3.46 and 4 at 3.58 Å) [cuboctahedron]", "Mg": "8 Er at 3.31 Å and 4 Mg at 3.58 Å [cuboctahedron]"}, "lowest_mixture_of_other_formulas": [{"formula": "ErMg", "space_group": "Pm-3m", "share_of_atoms": 0.667, "formation_energy_eV_per_atom": -0.075, "structure_is_from": "the Materials Project"}, {"formula": "Er", "share_of_atoms": 0.333}], "energy_above_that_mixture_meV_per_atom": 9}, "notes_on_the_results": {"notes": ["Its only moments lie outside the 4f shells of Er. The real crystal's order would be set by the 4f moments, which are left out.", "The formation energy is relative to hcp Er (with weak ferromagnetic 5d moments in r²SCAN; another order or stacking of that metal may lie slightly lower) and hcp Mg.", "The crystal lies 12 meV per atom above another structure of this formula, one from the Materials Project in space group Cmcm. That structure has a formation energy of −0.052 eV per atom and 28.0 Å³ per atom, and is listed with 6 atoms in its primitive cell. On its own mesh of k-points, that structure's gap is zero in r²SCAN.", "Formation energies here have false steps from one lanthanide to the next. The energy above the hull mostly cancels these steps. These calculations overstate the lanthanides' contraction. In our r²SCAN tests against measured cells, insulators' volumes were typically 2% too large with Pr or Nd and 1 to 2% too small with Dy to Tm, against 0.5% too large with Y, La or Lu.", "Its lanthanide's own metal may have a lower magnetic order or stacking than we have counted, which could raise the energy above the hull slightly."]}, "run_times": {"relaxation_and_ground_state": ["The learned potential PET-OMat, first guess at the structure, which DFT may not use (3 atoms): 8 s on 4 vCPUs (AMD EPYC).", "Our DFT code, r²SCAN single point, 14 runs: from 5 s (3 atoms, 400 k-points, light settings) to 40 s (6 atoms, 512 k-points, spin-polarised) on 4 vCPUs (AMD EPYC), summing to 3.3 min.", "Our DFT code, r²SCAN single point (12 atoms, 128 k-points, spin-polarised, light settings): 12 s on 16 vCPUs (AMD EPYC).", "Our DFT code, r²SCAN relaxation, 2 runs (3 atoms, 512 k-points, spin-polarised): 13 s (2 steps) and 16 s (6 steps) on 4 vCPUs (AMD EPYC).", "Our DFT code, r²SCAN relaxation, 2 runs (spin-polarised): 22 s (3 atoms, 2,700 k-points, 5 steps) and 23 s (6 atoms, 512 k-points, 6 steps) on 16 vCPUs (AMD EPYC).", "Our DFT code, r²SCAN single point with band energies (3 atoms, 2,700 k-points, bands at 223 k-points, spin-polarised): 15 s on 16 vCPUs (AMD EPYC).", "Together these used 35 vCPU-minutes."]}}